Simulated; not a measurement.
{"formula": "C7H9Cl2GaN", "space_group": "C2/m", "property": "electric field gradients and quadrupole couplings", "method": {"name": "r²SCAN+rVV10", "program": "dft", "known_error": "In our tests on 74 crystals, 83 quadrupole couplings of various elements lay typically 10% from the measured ones, and within 25% four times in five, though small ones can be far off."}, "notes": ["The gradients are for atoms at rest. Vzz is the tensor's principal value of largest size. A coupling is the size of eQVzz/h, for the isotope's tabulated quadrupole moment Q (Stone, IAEA, INDC(NDS)-0833, 2021). A site's number counts its element's sites in the structure's order.", "Our tests had no ²H, and no ¹⁴N in a molecule. Where water or a CH₃, NH₃ or NH₄ group turns, a measured coupling is an average, and can be far smaller.", "The remaining notes are on the crystal's structure and ground state.", "In a crystal of molecules, the gap in r²SCAN+rVV10 was typically 35 to 45% narrower than by G₀W₀ in our tests."], "caution": "Some of these results are doubtful; see the notes after them.", "values": {"sites": {"N": {"Vzz_1e21_V_per_m2": -4.66, "asymmetry": 0.01, "isotope": "14N", "quadrupole_coupling_size_MHz": 2.3, "highest_NQR_line_MHz": 1.73}, "H1": {"Vzz_1e21_V_per_m2": 2.73, "asymmetry": 0.1, "isotope": "2H", "quadrupole_coupling_size_MHz": 0.188, "highest_NQR_line_MHz": 0.146}, "H2": {"Vzz_1e21_V_per_m2": 2.78, "asymmetry": 0.11, "isotope": "2H", "quadrupole_coupling_size_MHz": 0.192, "highest_NQR_line_MHz": 0.149}, "H3": {"Vzz_1e21_V_per_m2": 2.77, "asymmetry": 0.06, "isotope": "2H", "quadrupole_coupling_size_MHz": 0.192, "highest_NQR_line_MHz": 0.146}, "H4": {"Vzz_1e21_V_per_m2": 2.83, "asymmetry": 0.05, "isotope": "2H", "quadrupole_coupling_size_MHz": 0.196, "highest_NQR_line_MHz": 0.149}, "H5": {"Vzz_1e21_V_per_m2": 2.74, "asymmetry": 0.04, "isotope": "2H", "quadrupole_coupling_size_MHz": 0.19, "highest_NQR_line_MHz": 0.144}, "H6": {"Vzz_1e21_V_per_m2": 2.76, "asymmetry": 0.04, "isotope": "2H", "quadrupole_coupling_size_MHz": 0.191, "highest_NQR_line_MHz": 0.145}, "H7": {"Vzz_1e21_V_per_m2": 2.74, "asymmetry": 0.05, "isotope": "2H", "quadrupole_coupling_size_MHz": 0.189, "highest_NQR_line_MHz": 0.144}, "Ga": {"Vzz_1e21_V_per_m2": -9.98, "asymmetry": 0.2, "isotope": "69Ga", "quadrupole_coupling_size_MHz": 41.2, "highest_NQR_line_MHz": 20.8}, "C1": {"Vzz_1e21_V_per_m2": -2.7, "asymmetry": 0.85}, "C2": {"Vzz_1e21_V_per_m2": -2.4, "asymmetry": 0.86}, "C3": {"Vzz_1e21_V_per_m2": 3.35, "asymmetry": 0.1}, "C4": {"Vzz_1e21_V_per_m2": 1.1, "asymmetry": 0.36}, "C5": {"Vzz_1e21_V_per_m2": 3.42, "asymmetry": 0.07}, "C6": {"Vzz_1e21_V_per_m2": 3.56, "asymmetry": 0.05}, "C7": {"Vzz_1e21_V_per_m2": 1.16, "asymmetry": 0.06}, "Cl": {"Vzz_1e21_V_per_m2": 14.5, "asymmetry": 0.09, "Vzz_axis": "towards a neighbouring Ga", "isotope": "35Cl", "quadrupole_coupling_size_MHz": 28.6, "highest_NQR_line_MHz": 14.3}}}, "structure": {"cell": {"a": 17.2, "b": 7.188, "c": 8.505, "beta": 116.68}, "sites": [["N", "4i", 0.1328, 0, 0.412], ["H", "4i", 0.098, 0, 0.1452], ["H", "4i", 0.1764, 0, 0.6816], ["H", "4i", 0.1969, 0, 0.023], ["H", "4i", 0.3245, 0, 0.8941], ["H", "4i", 0.3715, 0, 0.4982], ["H", "8j", 0.105, 0.3788, 0.1705], ["H", "8j", 0.2042, 0.3785, 0.8512], ["Ga", "4i", 0.0075, 0, 0.3669], ["C", "4i", 0.1523, 0, 0.276], ["C", "4i", 0.1965, 0, 0.5774], ["C", "4i", 0.2378, 0, 0.3007], ["C", "4i", 0.2569, 0, 0.1457], ["C", "4i", 0.284, 0, 0.6158], ["C", "4i", 0.3037, 0, 0.4735], ["C", "4i", 0.3527, 0, 0.8021], ["Cl", "8j", 0.043, 0.2447, 0.8056]], "relaxed_in": "r²SCAN+rVV10", "starting_structure": "a measured one from the Crystallography Open Database"}, "ground_state": {"method": "r²SCAN+rVV10", "program": "dft", "energy_above_hull_meV_per_atom": 115, "magnetic_order": "none"}, "notes_on_the_results": {"notes": ["Among the atoms of Cl, Vzz lies along 2 different directions.", "By Löwdin's projections, Cl's p orbital along the axis of Vzz holds 1.65 electrons, and the two across it 1.92 each on average. These counts move charge from anions to cations, so they compare only between sites with like neighbours, and to about 0.03 electron. In our tests such counts followed large changes of a gradient, but not always those of about 10%.", "Where the asymmetry is near 1, Vzz's sign and axis say little."]}, "run_times": {"this_property": ["r²SCAN+rVV10 single point with electric field gradients (40 atoms, 96 k-points): 11 s on 16 vCPUs (AMD EPYC).", "r²SCAN+rVV10 single point (40 atoms, 96 k-points): 23 s on 16 vCPUs (AMD EPYC).", "Together these used 9.1 vCPU-minutes."]}}